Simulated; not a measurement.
{"subject": "2H-MoTe₂ with As on 1% of the Te sites (2.6×10²⁰ cm⁻³)", "series": ["Dopants on 1% of the Te sites of 2H-MoTe₂ (2.6×10²⁰ cm⁻³)", "As on Te in 2H-MoTe₂"], "host": {"name": "2H-MoTe₂", "space_group": "P6_3/mmc", "conventional_vectors_ang": {"a": [3.542, 0.0, 0.0], "b": [-1.771, 3.068, 0.0], "c": [0.0, 0.0, 14.181]}, "about": "Its lattice was relaxed beforehand in our DFT code, with r²SCAN+rVV10. It's the bulk layered crystal, and not a monolayer. Where the cell has several layers, only one holds a dopant.", "conduction_edge_at": "0.58 of the way from Γ to K", "valence_edge_at": "Γ"}, "cell": {"about": "One neutral dopant in a periodic cell with the undoped lattice, so the dopants form an ordered array, all of them substitutional, with no pairs, clusters or compensating defects. It doesn't show whether so much can be dissolved, or how much of it would be active in a real sample. In particular, one neutral dopant can't form a negative DX centre by taking another's electron.", "formula": "Mo50Te99As", "nearest_dopants_apart_ang": 14.2, "vectors_ang": [[0.0, 0.0, -14.181], [8.856, -15.338, 0.0], [-8.856, -15.338, 0.0]]}, "structure": {"method": "r²SCAN+rVV10 in VASP 6.6.1 (our patched build), on a k-mesh of 3×3×3, through Γ, with our own optimiser. PBEsol first relaxed 6 starts with no symmetry in a cell of 72 atoms: the dopant on its site, with its neighbours moved out or in, with a bond broken in either of two ways, and shaken. r²SCAN+rVV10 then relaxed the lowest few there, each with the symmetry that it nearly had, and the best once more with no symmetry and a bond stretched. The lowest, and up to three others that might be lower at this concentration, were then relaxed in this cell. A form with less symmetry is taken only if it's lower by about 0.03 eV. In r²SCAN+rVV10, a dopant whose valence differs from the replaced atom's began with a moment, and unless one is given lost it, or was lower without it. A hybrid's own relaxation, which wasn't run, might trap a carrier that this leaves free.", "site": "Te site, beside 3 Mo", "point_group": "3m", "keeps_the_site's_symmetry": true, "dopant's_move_ang": 0.22, "bonds_ang": ["Mo 2.537", "Mo 2.537", "Mo 2.537"], "the_replaced_atom's_bonds_ang": ["Mo 2.722", "Mo 2.722", "Mo 2.722"], "atoms_near_the_dopant_ang": ["As 0.000 0.000 0.000", "Mo 0.000 1.990 1.574", "Mo -1.724 -0.995 1.574", "Mo 1.724 -0.995 1.574", "Te 0.000 0.000 3.427", "Te -1.755 -3.040 -0.221", "Te 1.755 3.040 -0.221", "Te 1.755 -3.040 -0.221", "Te 3.510 0.000 -0.221", "Te -1.755 3.040 -0.221", "Te -3.510 0.000 -0.221"]}, "lattice_strain": {"no_result": "It's left out, as this cell's k-mesh is too coarse. "}, "bands": {"method": "Each method is a self-consistent run in VASP 6.6.1 (our patched build) on the structure above, with a Gaussian smearing of 0.08 eV and no spin–orbit coupling. Our own script unfolds its orbitals by projecting them on the host's Bloch states. A doped cell's band edge is where most of the weight of the host's edge state has gone, so the dopant's own states may lie in the gap beyond it. Where the dopant splits degenerate states, an edge or valley is the mean of those that fold onto one k-point of the cell. Changes are from the same cell with no dopant, and an edge's own shift is against the mean potential at the cores of the host's atoms beyond the dopant's neighbours. A share on an atom is that of the weight within all the atoms' spheres. Carriers count as free where over half of their orbital (or 35%, if that gives a whole number of them) lies on the host's few states nearest the edge, or nearly all on its nearest dozen, and the edge itself holds some. Two filled orbitals that share one such state evenly count as one. The plane waves reach 330 eV, with the PAW files As_GW, Mo_sv and Te_GW. The undoped host's Fermi surface for that many carriers comes from fine k-meshes of its primitive cell, in the same method, at 0 K, and gives the rigid bands' values. The unfolded band's shift and slope at 2 pairs of k-points then give the values with the dopant, and those with the same carriers in a uniform background in its place. Those points lie away from the array's Bragg planes, on HSE06's surface for the nearest of 0.5, 1, 2 or 3 carriers in the cell. An ordered array also slows an orbital just by mixing in the host's states that it folds nearby, as a random alloy wouldn't. So the slope is divided by that which the same mixture of up to 14 of the nearest would have in the rigid bands. The Fermi level and the edges keep the array's repulsion between those states, except among nearly level ones, whose mean is taken. The optical mass is ne²/ε₀ωp², with ωp unscreened, so a measured plasma edge lies lower by about √ε∞. It has no enhancement by phonons. None of these functionals has the carriers' dynamical screening, which narrows a real doped crystal's gap, and only the hybrid has part of their exchange. The absorption edge is the lowest vertical transition that the carriers don't block, whether or not it's allowed, with no excitons or band tails. The band that holds no carriers is taken to shift as its edge does.", "known_error": "The masses missed our check against measured plasma energies: for 10 pairs of host and dopant, HSE06's median error was 32%, and the meta-GGAs' 19 to 34%. In HSE06, Mo in In₂O₃ got no mass, and counts as a miss. P in Ge was within 1%, Sn in In₂O₃ about 10% too light, C in GaAs 45% too heavy, and Nb in SrTiO₃ 65% too light. Two labs' masses for Al in ZnO themselves differ by a factor of 1.8. The rise of the absorption edge, or of the Fermi level over the valence edge, missed our check: for 10 donors in oxides and GaN, HSE06's was always above the measured one, by a median of 0.24 eV, or 82%, and the meta-GGAs' by 0.23 to 0.29 eV. It had the right order in 39 of the 41 pairs of one lab's samples that differ by over 0.05 eV. The gap's narrowing by carriers missed our check: for Si in β-Ga₂O₃ and Zn in GaAs, HSE06 gave only about 12% of that inferred from measurements, and the meta-GGAs about 5%. In our tests on F in ZnO and Al in Si, a cutoff of 620 eV with finer grids moved the meta-GGAs' change of gap, Fermi level and mass by at most 1%. For Al in 54 atoms of Si, a finer k-mesh moved HSE06's by 3%, 1% and under 1%. The array's shape matters. For 147 dopants in two shapes of cell, scaled to one concentration, r²SCAN's change of gap differed by a median of 0.012 eV (28% of it), and for one in ten by over 0.04 eV, or more than its own size. Between two shapes of cell, for 120 donors and acceptors in r²SCAN, the dopant's effect on the Fermi level differed by a median of 0.006 eV (2% of its depth), and for one in ten by over 0.04 eV (9%). Its effect on the mass differed by under 4% of the mass for nine in ten. ", "r²SCAN, a meta-GGA": {"k_mesh": "3×3×3, through Γ", "spin": "It was started with a moment, and the array's moments are all parallel. An edge's level is the two spins' mean.", "outcome": "Each dopant gives 1 free hole to the host's valence band, or 2.6×10²⁰ cm⁻³.", "moment_bohr_magnetons": {"in_the_dopant's_sphere": 0.01, "in_its_neighbours'": 0.04}, "undoped_gap_eV": 0.879, "gap_change_eV": -0.046, "conduction_edge": {"shift_eV": 0.014, "weight_kept_percent": 99, "on_the_dopant_percent": 0.1, "minority_spin_over_majority_eV": 0.001}, "valence_edge": {"shift_eV": 0.06, "weight_kept_percent": 84, "on_the_dopant_percent": 3.7, "split_in_the_minority_spin_between": [{"shift_eV": -0.195, "weight_percent": 12}, {"shift_eV": 0.067, "weight_percent": 84}], "minority_spin_over_majority_eV": 0.014}, "next_valleys": [{"band": "conduction", "at": "K", "from_the_edge_when_undoped_eV": 0.138, "change_eV": -0.012}, {"band": "valence", "at": "K", "from_the_edge_when_undoped_eV": 0.071, "change_eV": 0.042}], "free_holes": {"undoped_in_a_uniform_background": {"gap_change_eV": 0.003, "fermi_level_below_the_valence_edge_eV": 0.096, "optical_mass_in_electron_masses": 1.3, "unscreened_plasma_energy_eV": 0.525}, "undoped_with_rigid_bands": {"fermi_level_below_the_valence_edge_eV": 0.097, "optical_mass_in_electron_masses": 1.29, "optical_mass_by_axis": {"across c": 1.14, "along c": 1.77}, "unscreened_plasma_energy_eV": 0.526, "states_at_the_fermi_level_per_eV_cm3": 5.3e+21}, "rigid_bands'_change_with_spin_orbit_coupling": {"fermi_level's_depth_eV": -0.013, "optical_mass_percent": -10}}, "notes": ["We couldn't follow the unfolded band at the sampled k-points, where the dopant mixes strongly with it or another band crosses it, so it's given no Fermi level or mass."]}, "TASK, a meta-GGA made for band gaps": {"k_mesh": "3×3×3, through Γ", "spin": "It was started with a moment, and the array's moments are all parallel. An edge's level is the two spins' mean.", "outcome": "Each dopant gives 1 free hole to the host's valence band, or 2.6×10²⁰ cm⁻³.", "undoped_gap_eV": 1.086, "gap_change_eV": -0.052, "conduction_edge": {"shift_eV": 0.014, "weight_kept_percent": 99, "on_the_dopant_percent": 0.1, "minority_spin_over_majority_eV": 0.001}, "valence_edge": {"shift_eV": 0.066, "weight_kept_percent": 84, "on_the_dopant_percent": 3.7, "split_in_the_minority_spin_between": [{"shift_eV": -0.19, "weight_percent": 9}, {"shift_eV": 0.073, "weight_percent": 83}], "minority_spin_over_majority_eV": 0.015}, "next_valleys": [{"band": "conduction", "at": "K", "from_the_edge_when_undoped_eV": 0.026, "change_eV": -0.012}, {"band": "valence", "at": "K", "from_the_edge_when_undoped_eV": 0.038, "change_eV": 0.046}], "free_holes": {"undoped_in_a_uniform_background": {"gap_change_eV": 0.002, "fermi_level_below_the_valence_edge_eV": 0.09, "absorption_edge's_rise_eV": 0.056, "optical_mass_in_electron_masses": 1.1, "unscreened_plasma_energy_eV": 0.571}, "undoped_with_rigid_bands": {"fermi_level_below_the_valence_edge_eV": 0.09, "absorption_edge's_rise_eV": 0.055, "optical_mass_in_electron_masses": 1.09, "optical_mass_by_axis": {"across c": 0.931, "along c": 1.68}, "unscreened_plasma_energy_eV": 0.572, "states_at_the_fermi_level_per_eV_cm3": 5.7e+21}}, "notes": ["We couldn't follow the unfolded band at the sampled k-points, where the dopant mixes strongly with it or another band crosses it, so it's given no Fermi level or mass."]}, "LAK, a meta-GGA made for gaps and bonding": {"k_mesh": "3×3×3, through Γ", "spin": "It was started with a moment, and the array's moments are all parallel. An edge's level is the two spins' mean.", "outcome": "Each dopant gives 1 free hole to the host's valence band, or 2.6×10²⁰ cm⁻³.", "moment_bohr_magnetons": {"cell": 0.69, "in_the_dopant's_sphere": 0.06, "in_its_neighbours'": 0.23}, "undoped_gap_eV": 0.942, "gap_change_eV": -0.051, "conduction_edge": {"shift_eV": 0.014, "weight_kept_percent": 99, "on_the_dopant_percent": 0.1, "minority_spin_over_majority_eV": 0.007}, "valence_edge": {"shift_eV": 0.065, "weight_kept_percent": 76, "on_the_dopant_percent": 3.6, "split_in_the_minority_spin_between": [{"shift_eV": -0.19, "weight_percent": 23}, {"shift_eV": 0.106, "weight_percent": 76}], "minority_spin_over_majority_eV": 0.083}, "next_valleys": [{"band": "conduction", "at": "K", "from_the_edge_when_undoped_eV": 0.171, "change_eV": -0.011}, {"band": "valence", "at": "K", "from_the_edge_when_undoped_eV": 0.025, "change_eV": 0.049}], "free_holes": {"undoped_in_a_uniform_background": {"gap_change_eV": 0.0, "fermi_level_below_the_valence_edge_eV": 0.081, "optical_mass_in_electron_masses": 1.14, "unscreened_plasma_energy_eV": 0.561}, "undoped_with_rigid_bands": {"fermi_level_below_the_valence_edge_eV": 0.081, "optical_mass_in_electron_masses": 1.13, "optical_mass_by_axis": {"across c": 0.969, "along c": 1.72}, "unscreened_plasma_energy_eV": 0.562, "states_at_the_fermi_level_per_eV_cm3": 5.9e+21}}, "notes": ["We couldn't follow the unfolded band at the sampled k-points, where the dopant mixes strongly with it or another band crosses it, so it's given no Fermi level or mass."]}, "no_result": {"HSE06": "It wasn't run in this cell."}}, "run_times": ["PBEsol relaxation of a doped cell in VASP, 8 runs (72 atoms): 880 to 2,990 s each on 8 vCPUs (AMD EPYC, Intel Xeon).", "r²SCAN+rVV10 relaxation of a doped cell in VASP, 4 runs (72 to 150 atoms): 2,110 to 9,204 s each on 32 vCPUs (AMD EPYC, Intel Xeon).", "r²SCAN bands of the doped cell in VASP, 2 runs (150 atoms): 5,194 to 13,010 s each on 32 vCPUs (AMD EPYC).", "r²SCAN bands of the undoped cell in VASP (150 atoms): 2,387 s on 32 vCPUs (AMD EPYC).", "r²SCAN bands of the undoped cell with carriers in a uniform background in VASP (150 atoms): 3,092 s on 32 vCPUs (AMD EPYC).", "TASK bands of the doped cell in VASP (150 atoms): 9,186 s on 32 vCPUs (AMD EPYC).", "TASK bands of the undoped cell in VASP (150 atoms): 3,473 s on 32 vCPUs (AMD EPYC).", "TASK bands of the undoped cell with carriers in a uniform background in VASP (150 atoms): 3,536 s on 32 vCPUs (AMD EPYC).", "LAK bands of the doped cell in VASP (150 atoms): 11,543 s on 32 vCPUs (AMD EPYC).", "LAK bands of the undoped cell in VASP (150 atoms): 2,995 s on 32 vCPUs (AMD EPYC).", "LAK bands of the undoped cell with carriers in a uniform background in VASP (150 atoms): 2,896 s on 32 vCPUs (Intel Xeon).", "r²SCAN+rVV10 stress of the doped cell in VASP (150 atoms): 15,912 s on 32 vCPUs (AMD EPYC).", "r²SCAN+rVV10 stress of the undoped cell in VASP (150 atoms): 5,541 s on 32 vCPUs (AMD EPYC)."]}